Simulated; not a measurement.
{"formula": "Ba2Mg(BO3)2", "space_group": "R-3m", "property": "band gap under pressure", "method": {"name": "r²SCAN, from cells of slightly less and more volume with the shape and atoms relaxed, at 0 K", "program": "dft", "known_error": "In our tests of r²SCAN on nine mostly stiff crystals without moments, the gap's dE/d ln V was on average 1.0 eV from the measured one and its dE/dP 7 meV per GPa, though a soft crystal's error per GPa can be many times that."}, "notes": ["The remaining notes are on the crystal's structure and ground state.", "The gap in r²SCAN is typically 20 to 30% too narrow, by our tests."], "structure": {"cell": {"a": 5.352, "c": 16.565}, "sites": [["Ba", "6c", 0, 0, 0.2238], ["Mg", "3a", 0, 0, 0], ["B", "6c", 0, 0, 0.4101], ["O", "18h", 0.1495, 0.8505, 0.5908]], "relaxed_in": "r²SCAN", "starting_structure": "a calculated one from the Open Quantum Materials Database"}, "values": {"gap_slope_with_pressure_meV_per_GPa": null, "gap_slope_with_log_volume_eV": null, "least_direct_gap_slope_with_log_volume_eV": null, "hydrostatic_bulk_modulus_GPa": null}, "ground_state": {"method": "r²SCAN", "program": "dft", "energy_above_hull_meV_per_atom": 0, "band_gap_eV": 5.59, "magnetic_order": "none"}, "notes_on_the_results": {"notes": ["Under pressure the cell's shape doesn't follow smoothly, so the numbers that follow may be far off, and don't count as results. With 2% less and more volume (steps of 0.02 in ln V), and the shape and atoms relaxed, the pressure changes by +1.87 and −1.67 GPa, which is a bulk modulus of 88.6 GPa. Each 1% of volume changes a by 0.17% and c by 0.66%. The r²SCAN gap changes by +57 meV when squeezed and by −144 meV when stretched. Those make no single slope, as the bottom of the conduction bands moves to another k-point when stretched. The squeezed side alone gives a dE/d ln V of −2.83 eV and the stretched side −7.20, and neither counts as a result. The least direct gap changes by +161 meV when squeezed and by −163 meV when stretched, so its dE/d ln V is −8.10 eV and its dE/dP is 91.5 meV per GPa.", "The remaining notes are on the crystal's structure and ground state.", "The crystal's relaxation began in space group C2/m with 11 atoms in the primitive cell, and ended within 0.03 Å of the higher symmetry of space group R-3m."]}, "run_times": {"this_property": ["r²SCAN relaxation in a fixed cell, 9 runs (11 atoms, 288 k-points): from 7 s (1 step) to 19 s (6 steps) on 16 vCPUs (AMD EPYC), summing to 2.0 min.", "r²SCAN single point with band energies, 3 runs (11 atoms, 72 k-points): from 15 s to 17 s (both of those: bands at 63 k-points) on 4 vCPUs (AMD EPYC), summing to 48 s.", "Together these used 36 vCPU-minutes."]}}